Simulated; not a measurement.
{"formula": "KAg2Zn2Cl7", "space_group": "R32", "property": "orbital make-up of the electronic states", "method": {"name": "r²SCAN+rVV10, with Löwdin's projections of the states", "program": "our DFT code", "known_error": "In our tests on 61 crystals, our DFT code and VASP agreed within 0.05 eV on a centre and 1 point on a share nine times in ten, but another choice of orbitals often changes a share by 10 to 60% of itself, and typically moves a centre by 0.1 eV, or by 0.3 for an early metal's d and 0.7 for a metal's p."}, "notes": ["Our DFT code projects the states on free atoms' orbitals, made orthogonal by Löwdin's method, and our own script averages over energy, so counts and shares are approximate.", "A shell's centre is the mean energy of the middle 80% of its filled states, over all its element's atoms, and its marks are the means around their 10% and 90% points. Its count includes its share of the bonds, so a formally empty shell has one too.", "In our tests against measurement (in arXiv:1505.05245 and arXiv:2007.11150), r²SCAN put the d states of Zn and Cd 1.6 to 3.2 eV too high.", "Energies are from the valence-band top, and states are counted down to −12 eV, or −17 for K 3p, Zn 3d and Cl 3p. A shell may have gaps between its marks, so its centre is a mean and needn't be a level. Weight in a distant band can pull a mark far out, and the centre too.", "The shares of the highest filled and the lowest empty state are means over any states that are degenerate with them. Those within 0.3 eV can differ, since a flatter band nearby can outweigh that state.", "The remaining notes are on the crystal's structure and ground state.", "r²SCAN+rVV10 puts Cu's and Ag's filled d levels too high, so such a compound's gap is typically 1 to 2 eV too narrow, and can close."], "caution": "Some of these results are doubtful; see the notes after them.", "values": {"filled_shells": {"K 3p": {"electrons_per_atom": 6.0, "centre_eV": -11.83, "lower_mark_eV": -11.9, "upper_mark_eV": -11.8}, "Ag 4d": {"electrons_per_atom": 9.9, "centre_eV": -1.48, "lower_mark_eV": -3.1, "upper_mark_eV": -0.3}, "Zn 3d": {"electrons_per_atom": 10.0, "centre_eV": -5.49, "lower_mark_eV": -5.8, "upper_mark_eV": -4.0}, "Cl 3p": {"electrons_per_atom": 5.7, "centre_eV": -2.06, "lower_mark_eV": -4.2, "upper_mark_eV": -0.6}}, "shares_within_0.3_eV_of_the_valence_band_top_percent": {"Ag 4d": 49, "Cl 3p": 48, "Zn 3d": 1, "the rest": 2}, "shares_within_0.3_eV_of_the_conduction_band_bottom_percent": {"Cl 3p": 8, "Ag 4d": 1, "the rest": 91}, "shares_of_the_highest_filled_state_percent": {"Cl 3p": 55, "Ag 4d": 42, "Zn 3d": 2, "the rest": 1}, "shares_of_the_lowest_empty_state_percent": {"Cl 3p": 6, "Ag 4d": 1, "the rest": 93}}, "structure": {"cell": {"a": 6.887, "c": 30.216}, "sites": [["K", "3a", 0, 0, 0], ["Ag", "6c", 0, 0, 0.2622], ["Zn", "6c", 0, 0, 0.4246], ["Cl", "3b", 0, 0, 0.5], ["Cl", "18f", 0.0117, 0.3674, 0.2653]], "relaxed_in": "r²SCAN+rVV10", "starting_structure": "a calculated one from the Alexandria database"}, "ground_state": {"method": "r²SCAN+rVV10", "program": "our DFT code", "energy_above_hull_meV_per_atom": 124, "magnetic_order": "none"}, "notes_on_the_results": {"notes": ["The highest energy at which K 3p holds most of the states is −11.76 eV, and the next band begins 5.80 eV above that.", "The rest of the states lies in shells that aren't named, such as most elements' outer s, or in no orbital, as between the atoms. At the conduction-band bottom it is so large that the named shells are a poor description. Most metals' empty p shells aren't projected on, so their neighbours' counts and shares take in part of that weight."]}, "run_times": {"this_property": ["Our DFT code, r²SCAN+rVV10 single point with density of states (12 atoms, 5×5×5 k-mesh, 10×10×10 k-mesh for the density of states): 54 s on 16 vCPUs (Intel Xeon)."]}}